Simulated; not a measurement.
{"formula": "TiV2S6", "space_group": "C2/m", "property": "plasma frequency and Fermi velocity", "method": {"name": "r²SCAN+rVV10", "program": "The DFT code and BoltzTraP2 26.3.1", "known_error": "In our tests on 28 metals, its plasma frequencies missed the measured ones by 13% in the median and were mostly too high, most of all in the magnets Fe and FeSn, at 1.7 and 2.6 times the measured."}, "notes": ["BoltzTraP2 interpolated the bands from 947 irreducible k-points. The sums over the Fermi surface are at 300 K, without spin–orbit coupling. The plasma frequency is Drude's, unscreened. All electrons are taken to have one mean free path λ, which isn't calculated. Correlations that make electrons heavier are left out.", "These are the figures of the magnetic order that is given, and can change much with that order.", "The remaining notes are on the crystal's structure and ground state.", "Without a U, r²SCAN+rVV10 can turn an insulating sulfide or selenide with moments into a metal, as r²SCAN did GaV₄S₈ in our tests, though most such metals had no gap in HSE06 either.", "r²SCAN+rVV10 can give a metal moments that are too large, or that the real one lacks, and can choose the wrong order."], "caution": "Some of these results are doubtful; see the notes after them.", "values": {"plasma_frequency_eV": 1.43, "rms_fermi_velocity_1e5_m_per_s": 2.39, "resistivity_times_mean_free_path_1e-16_ohm_m2": 68.3, "lowest_plasma_frequency_eV": 0.32, "highest_plasma_frequency_eV": 1.78, "resistivity_times_mean_free_path_along_best_axis_1e-16_ohm_m2": 42.6, "resistivity_times_mean_free_path_along_worst_axis_1e-16_ohm_m2": 703, "spin_polarisation_of_current_percent": 15}, "structure": {"cell": {"a": 15.317, "b": 3.283, "c": 7.055, "beta": 108.88}, "sites": [["Ti", "2a", 0, 0, 0], ["V", "4i", 0.327, 0, 0.6584], ["S", "4i", 0.1665, 0, 0.0954], ["S", "4i", 0.168, 0, 0.5798], ["S", "4i", 0.4944, 0, 0.7501]], "relaxed_in": "r²SCAN+rVV10", "starting_structure": "a calculated one from the Alexandria database"}, "ground_state": {"method": "r²SCAN+rVV10", "program": "dft", "energy_above_hull_meV_per_atom": 38, "magnetic_order": "ferromagnetic", "kind_of_order_is_decided_in_this_method": false}, "notes_on_the_results": {"notes": ["The plasma frequency is 1.78 eV along b, 1.67 at 25° from [101] and 0.32 at 18° from [10−1], with a root mean square of 1.43.", "The resistivity times λ is 42.6 × 10⁻¹⁶ Ω m² along b, 52.7 at 25° from [101] and 703 at 17° from [10−1], with a harmonic mean of 68.3.", "The mean plasma frequency is 1.08 eV for the majority spin and 0.93 eV for the minority spin, which add in squares. In these sums the two spins have 0.22 and 0.03 states per eV and atom, with root-mean-square velocities of 1.93 and 4.53 × 10⁵ m/s. With one relaxation time, the current's spin polarisation is 15%, in favour of the majority spin.", "In this method it has few carriers, whose number rests on a slight overlap of the bands, so these figures are only rough.", "The remaining notes are on the crystal's structure and ground state.", "The magnetic order is undecided, since the lowest states are too close to rank with confidence."]}, "run_times": {"this_property": ["r²SCAN+rVV10 single point with band energies, 6 runs (9 atoms, 768 k-points, spin-polarised): from 22 s (bands at 128 k-points) to 36 s (bands at 320 k-points) on 16 vCPUs (AMD EPYC), summing to 2.9 min.", "BoltzTraP2, band interpolation and Boltzmann transport, 3 runs (9 atoms): from 3 s (10 bands, 348 irreducible k-points) to 6 s (11 bands, 947 irreducible k-points) on 4 vCPUs (AMD EPYC), summing to 13 s.", "Together these used 47 vCPU-minutes."]}}